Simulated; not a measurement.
{"formula": "V4CrNi", "space_group": "P4/mmm", "property": "magnetic ground state among collinear orders", "method": {"name": "r²SCAN", "program": "dft", "known_error": "On metals of V to Ni other than oxides and halides in our tests, it told rightly whether a magnet has a net moment or is an antiferromagnet in 82 of 96, made strong magnets' net moments 14% too large on average, and gave moments to 13 of 22 that have no magnetic order. Its competing phases and elements may have used any of our builds. Put on one zero, their energies agreed within 0.13 meV per atom in nine of ten, but about one magnetic run in fifty ended in another state."}, "notes": ["The moments are spins alone, and a site's is that within a sphere whose radius is about 0.4 of its atom's shortest bond.", "A label such as V1 counts that element's sites, in the structure's order.", "r²SCAN puts the magnetic metals Cr, Fe and Co too low in energy beside many of their compounds, so one that has been made can seem unstable, most of all where that element is among its competing phases.", "Plain r²SCAN's moments in the antiferromagnetic metals that we tested were about right where the measured ones are large, but 1 to 2 μB too high where those are about 2 μB or less. Plain r²SCAN also gives moments, small or large, to many metals that have no magnetic order."], "caution": "Some of these results are doubtful; see the notes after them.", "values": {"magnetic_order": "antiferromagnetic", "kind_of_order_is_decided_in_this_method": true, "net_moment_μB_per_formula_unit": 0.0, "site_moments_μB": {"V1": [1.08, -1.08], "V2": [0.03, -0.03], "Cr": [0.19, -0.19], "Ni": [0.26, -0.26]}, "list_of_orders": [{"order": "the ground state's order (spins opposed in half of the Ni–V1 pairs at 2.52 Å, none of the V1–V1 pairs at 2.86 Å, all at 2.94 Å and all of the Cr–V1 pairs at 2.94 Å)", "energy_meV_per_magnetic_atom": -11.2}, {"order": "spins opposed in none of the V1–V1 pairs at 2.86 Å, all at 2.94 Å and all of the Cr–V1 pairs at 2.94 Å (no moment on Ni)", "energy_meV_per_magnetic_atom": -9.5}, {"order": "Cr opposed to V and Ni (spins opposed in none of the Ni–V1 pairs at 2.52 Å, all of the Cr–V2 pairs at 2.53 Å, none of the V1–V2 pairs at 2.56 Å, none of the V1–V1 pairs at 2.86 Å, none at 2.94 Å and all of the Cr–V1 pairs at 2.94 Å) (1.0 μB on Cr and 0.4 μB on Ni)", "energy_meV_per_magnetic_atom": -1.5}, {"order": "spins opposed in none of the Ni–V1 pairs at 2.52 Å, all of the Cr–V2 pairs at 2.53 Å, all of the V1–V2 pairs at 2.56 Å, none of the V1–V1 pairs at 2.86 Å, none at 2.94 Å and none of the Cr–V1 pairs at 2.94 Å (1.2 μB on Cr and 0.4 μB on Ni)", "energy_meV_per_magnetic_atom": 0}]}, "structure": {"cell": {"a": 2.938, "c": 8.737}, "sites": [["V", "2g", 0, 0, 0.335], ["V", "2h", 0.5, 0.5, 0.1625], ["Cr", "1a", 0, 0, 0], ["Ni", "1d", 0.5, 0.5, 0.5]], "relaxed_in": "r²SCAN", "starting_structure": "a calculated one from the Alexandria database"}, "ground_state": {"method": "r²SCAN", "program": "dft", "energy_above_hull_meV_per_atom": 84}, "notes_on_the_results": {"notes": ["By their coarse meshes of k-points, the list's energies can be several meV off.", "Spins are parallel out to 2.88 Å, and opposed in all of the V1–V1 pairs at 2.94 Å and in all at 4.12 Å. The spins form alternating (110) layers, 2.1 Å apart.", "This is the lowest state found from 36 collinear starts. The list's distances and energies, per magnetic atom, are from rougher runs with fewer k-points, on the structure relaxed from parallel spins. With the two compared states relaxed and with the full k-points, this state lies 13.1 meV per magnetic atom below the state that parallel spins led to. Some spins of a parallel start turned over by themselves, so there is no relaxed parallel state to compare with. The list leaves out further states, from +11.3 up. The atoms that count as magnetic here are half of the V."]}}